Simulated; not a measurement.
{"material": "amorphous Zr₆₁W₃₉", "family": "amorphous metals", "design": {"base": "Zr", "second": "W", "second_percent": 39, "third": null, "third_percent": 0, "fourth": null, "fourth_percent": 0}, "nominal_atomic_percent": {"W": 39.0, "Zr": 61.0}, "method": "The learned potential PET-MAD-S 1.6 cooled 6 melts of about 100 atoms (starting temperature 2400 to 2800 K) at 19 to 57 K/ps, with its pressure corrected to DFT's, to 45% of their starting temperature, and then to 300 K in a few ps. r²SCAN then relaxed each glass's atoms and volume at 0 K. So fast a quench leaves more disorder than a real glass has, and the composition may really crystallise or unmix. VASP then calculated the cells in r²SCAN at one k-point, without spin. A cell counts as relaxed if no force is over 0.15 eV/Å. For the moduli, our DFT code relaxed the atoms of each cell further, to a tolerance of 0.01 eV/Å, in r²SCAN at one k-point, at VASP's volume and with spin treated as in VASP. In the cells that gave moduli, atoms moved by up to 1.98 Å, so some of the moduli are of a slightly different structure from the other values'. Our DFT code then relaxed the atoms again under each of six strains, at ±1%. A cell gives no moduli if an atom then moves by over 0.15 Å. The cells that stay elastic may be stiffer than the others. One k-point is coarse for a metal, so a finer mesh could move the moduli either way. The moduli are Voigt's averages, an upper bound. Neighbours are counted within the mean of their solid-angle shells, and their means are over the atoms. The mean bond length averages each kind of bond's median. The formation energy is from the elements' crystals and molecules, whose runs had their own cutoff and k-meshes, with no correction.", "check_against_measurements": {"summary": "Against measurements on amorphous metals, this method's mean error, and its root-mean-square error in a change, were: density 3% high and 9% (31 cases); Young's modulus 9% low and 17% (58 cases, and 2 with no value). Over amorphous materials of all sorts, they were 1% high and 2% for 50 bond lengths, and 1% high and 13% for 53 coordination numbers. No formation energy or thermal conductivity was compared. Magnetisations were compared almost only for alloys rich in Fe, Co and Ni. The spins start parallel, so a dilute alloy can keep a moment here and really be no ferromagnet, as Co₄₅Y₅₅ did, with 0.12 T. Moduli for which DFT relaxed the atoms under strain, as here, weren't compared with measurements. In those that were, a learned potential proposed how the atoms shift, which relaxes them less fully, and so gives stiffer values. So this record's method is probably further below measured moduli, on average, than that comparison shows.", "properties": {"density": {"bar": "missed, with an error in a change of 9%, against a bar of 5.5% and 80% for predicting no change", "least_change_taken_as_resolved": "10%"}, "Young's modulus": {"bar": "unchecked", "least_change_taken_as_resolved": "22%"}}}, "density_g_per_cm3": {"mean": 10.356, "standard_error": 0.018, "cells": 6}, "youngs_modulus_gpa": {"mean": 75.61, "standard_error": 1.948, "cells": 5}, "mean_coordination": {"mean": 12.53, "standard_error": 0.021, "cells": 6}, "mean_bond_length_angstrom": {"mean": 3.084, "standard_error": 0.005, "cells": 6}, "formation_energy_ev_per_atom": {"mean": 0.212, "standard_error": 0.006, "cells": 6}, "reuss_lower_bound_on_youngs_modulus_gpa": 70.59, "neighbours": {"W": {"W": {"number": 4.214, "median_distance_angstrom": 2.764}, "Zr": {"number": 7.662, "median_distance_angstrom": 3.053}}, "Zr": {"W": {"number": 4.899, "median_distance_angstrom": 3.053}, "Zr": {"number": 8.049, "median_distance_angstrom": 3.228}}}, "notes_on_the_results": {"remarks": ["1 of the 6 melts showed Bragg peaks at first, and ended amorphous only when cooled again, faster.", "Cell 4 gave no elastic constants. An atom moved by over 0.15 Å under a strain of 1%, which doesn't count as elastic."]}, "run_times": ["tight r²SCAN relaxation in our DFT code, 6 runs (100 atoms): 34 to 219 s each on 16 vCPUs (AMD EPYC).", "r²SCAN relaxations in our DFT code at a strain of each sign, 31 runs (100 atoms): 53 to 161 s each on 16 vCPUs (AMD EPYC, Intel Xeon)."]}